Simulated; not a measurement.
{"series": "Crystals of M(C2H12B2N)3 (C2H12B2N is [BH3-][N+]([BH3-])(C)C)", "what_changes": "the metal M, or the crystal's form", "about": "These values are gathered from the members' own records, and the series may have further members that aren't given here. A pair of members is compared in the methods that have both. The methods disagree on it if two put it in opposite orders, each by more than any stated margin, and it's otherwise too close to tell if one is within that margin. Signs are counted likewise. A percentage is null where the mean size is within the margin. Agreement between methods doesn't show that they're right.", "quantities": [{"quantity": "the static energy of sublimation, in kJ/mol", "methods_and_checks": ["Plane-wave PAW DFT in VASP 6.6.1, at 520 eV, without spin–orbit coupling. rev-vdW-DF2 relaxed the crystal, with its cell and in its starting symmetry unless a mode at Γ proved clearly unstable, and the free molecule. r²SCAN-D4, r²SCAN+rVV10 and, in all but the dearest crystals, PBE0-D4 are single points on those structures. The compound is taken to stay this crystal and to evaporate whole: melting, other crystal forms, the loss of a ligand and decomposition weren't calculated, so a value doesn't show that it can be sublimed. In a check against measurements, rev-vdW-DF2 met our marks for enthalpies and temperatures, but missed our mark for changes between like compounds. They're mostly halides, carbonyls, cyclopentadienyls and β-diketonates, with no amide or alkoxide. Some vibrations, single points and gases' shapes were redone after its first scores. On 69 measured crystals the enthalpy's mean error was 13% in rev-vdW-DF2, 13% in r²SCAN-D4, 19% in r²SCAN+rVV10 and 11% in PBE0-D4, with biases of +8%, +3%, +17% and +3%. Part of that is the measurements', as two of one compound differ by 13% on average, in the 39 that have several. In rev-vdW-DF2 the change between 92 like pairs was off by 14 kJ/mol (81% of its mean size), with the right sign in 40 of the 53 changes of 10 kJ/mol or more. On 29, the kelvins at which a measured pressure is reached were off by 8%, 12%, 8% and 12%, in that order of methods, and the pressures by a mean 1.0, 1.6, 1.0 and 1.7 powers of ten. For the 16 metal-organics, hypothetical packings included, log10 of the calculated pressure over the measured one averaged +1.2, +1.9, +0.1 and +2.4, and 9 M(acac)3's entropies of sublimation were 12 to 20% too high, which r²SCAN+rVV10's high enthalpies offset. Hypothetical packings were off by 24% in 25 enthalpies and 15% in 6 temperatures, in rev-vdW-DF2. The worst temperature, ZrBr4's, was off by -44%."], "members": [{"member": "Pr(C2H12B2N)3 in P2_1/c, COD 4101917", "note": "Its crystal is joined without end, and has no separate molecules. The series' name and static energies go by its monomer.", "rev-vdW-DF2": 134.1, "r²SCAN-D4": 115.0, "r²SCAN+rVV10": 129.3, "PBE0-D4": 116.5}, {"member": "Sm(C2H12B2N)3 in P2_1/c, COD 4101918", "note": "Its crystal is joined without end, and has no separate molecules. The series' name and static energies go by its monomer.", "rev-vdW-DF2": 137.1, "r²SCAN-D4": 115.1, "r²SCAN+rVV10": 132.9, "PBE0-D4": 113.6}], "agreement": {"margin": 2.0, "all methods": {"on_each_member's_sign": {"agree": 2, "disagree": 0}, "on_each_pair's_order": {"agree": 0, "disagree": 1}}, "r²SCAN-D4 against rev-vdW-DF2": {"on_each_member's_sign": {"agree": 2, "disagree": 0}, "on_each_pair's_order": {"agree": 0, "disagree": 0, "too_close_to_tell": 1}, "mean_difference": -20.5, "mean_absolute_difference_as_percent_of_the_mean_size": 15.2, "mean_absolute_difference_in_changes_between_members_as_percent_of_their_mean_size": 96.7}, "r²SCAN+rVV10 against rev-vdW-DF2": {"on_each_member's_sign": {"agree": 2, "disagree": 0}, "on_each_pair's_order": {"agree": 1, "disagree": 0}, "mean_difference": -4.5, "mean_absolute_difference_as_percent_of_the_mean_size": 3.3, "mean_absolute_difference_in_changes_between_members_as_percent_of_their_mean_size": 20.0}, "PBE0-D4 against rev-vdW-DF2": {"on_each_member's_sign": {"agree": 2, "disagree": 0}, "on_each_pair's_order": {"agree": 0, "disagree": 1}, "mean_difference": -20.5, "mean_absolute_difference_as_percent_of_the_mean_size": 15.2, "mean_absolute_difference_in_changes_between_members_as_percent_of_their_mean_size": 196.7}}}]}